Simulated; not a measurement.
{"formula": "CsSnS3", "space_group": "P-1", "property": "lattice thermal conductivity", "of": {"temperature_K": 600}, "method": {"name": "the phonons' Boltzmann equation with three-phonon, four-phonon and isotope scattering, and wave-like tunnelling between branches, on forces from r²SCAN+rVV10", "program": "The DFT code, phono3py 4.13 and FourPhonon 1.3, with our own scripts for the force constants", "known_error": "In our tests near 300 K, some in PBEsol, crystals that were too anharmonic for this method or had imaginary modes came out at 0.3 to 4 times the measured value."}, "notes": ["The crystal is taken as perfectly ordered, and any mixing of its elements on one kind of site, as in a solid solution, would usually lower the conductivity, and greatly if their masses differ widely.", "An element's sites are numbered in the order in which the structure lists them.", "Wavevectors q are in the reciprocal axes of the conventional cell.", "The values leave out spin–orbit coupling.", "The remaining notes are on the crystal's structure and ground state.", "The gap in r²SCAN+rVV10 is typically 20 to 30% too narrow, by our tests."], "caution": "Some of these results are doubtful; see the notes after them.", "structure": {"cell": {"a": 6.794, "b": 7.002, "c": 7.706, "alpha": 94.4, "beta": 115.46, "gamma": 109.41}, "sites": [["Cs", "2i", 0.2342, 0.1845, 0.3703], ["Sn", "2i", 0.2242, 0.5166, 0.9259], ["S", "2i", 0.1695, 0.6109, 0.6066], ["S", "2i", 0.2217, 0.6971, 0.2066], ["S", "2i", 0.3386, 0.2235, 0.9463]], "relaxed_in": "r²SCAN+rVV10", "starting_structure": "a calculated one from the Materials Project"}, "values": {"conductivity_W_per_m_K": null}, "ground_state": {"method": "r²SCAN+rVV10", "program": "dft", "energy_above_hull_meV_per_atom": 0, "magnetic_order": "none"}, "notes_on_the_results": {"notes": ["The conductivity isn't settled, since at 600 K the calculated widths of its phonons are on average 8.3% of their frequencies, and we trust this perturbation theory only up to 8%. Without four-phonon scattering, whose calculated rates are unsure once they are so high, the mean width would be 5.4%. The fitted force constants give no imaginary phonon.", "The solution itself came to 0.64 W/(m K), as a mean over directions. That and the figures below may be far off, and count as no values. In our tests, crystals that were too anharmonic mostly came out at 0.4 to 0.9 times their measured conductivities, but CuI at 4 times. The force constants were fitted to the forces in 142 randomly displaced supercells, with Born charges found by perturbation theory with r²SCAN.", "By direction, the solution came to 0.97 W/(m K) along a, 0.38 along b and 0.64 along c, and its principal values are 0.31, 0.63 and 0.97. The lowest lies 20° from b.", "The heat capacity is 1.34 MJ/(m³ K). In displacements as large as classical thermal motion's, the cubic forces are 27% of the harmonic ones. The strongest bonds set that figure, which says little of a loosely held atom. Over all the modes, most of which carry little heat, the phonons' widths are on average 8.3% of their frequencies, and would be 5.4% without four-phonon scattering. Four-phonon collisions make 26% of the scattering of those that carry the heat.", "Half of the heat is carried by phonons below 26 cm⁻¹, and nine tenths below 156, in a spectrum that reaches 468 and whose widest gap runs from 364 to 467. Half is carried by free paths of over 7.1 nm, in modes that hold 1.1% of the heat capacity. Half is carried by phonons that are faster than 1.7 km/s, and half by those that live longer than 4.0 ps. These medians follow whichever modes still carry the heat, so more scattering can raise them. Those figures are of the mean over directions. In the worst one, half of the heat is carried by modes that hold 0.46% of the heat capacity, and the carriers' velocities have a median component that way of 0.91 km/s, and their lifetimes a median of 5.5 ps. In the best, those are 1.0%, 1.6 km/s and 3.1 ps.", "By frequency, in steps of 50 cm⁻¹ from zero, the shares of the heat are 69, 11, 9, 2, 3 and 3%, with 2% above 300. By branch, counted from the lowest at each wavevector, the first 6 carry 24, 19, 22, 4, 2 and 1%, and the other 24 together 27%.", "These are the 8 modes with the largest shares of the heat on this mesh of 891 wavevectors, each with its number of equivalent wavevectors, its frequency, speed and lifetime, and their joint share: branch 3 at q = (1/11, 0, −1/9), ×2, 23 cm⁻¹, 4.0 km/s, 14 ps, 2.7%; branch 3 at q = (0, 0, 1/9), ×2, 19 cm⁻¹, 3.4 km/s, 16 ps, 2.3%; branch 3 at q = (1/11, −1/9, 0), ×2, 21 cm⁻¹, 3.9 km/s, 11 ps, 2.0%; branch 3 at q = (1/11, 0, 0), ×2, 22 cm⁻¹, 4.1 km/s, 9.4 ps, 1.8%; branch 2 at q = (1/11, 0, 0), ×2, 12 cm⁻¹, 2.4 km/s, 23 ps, 1.5%; branch 3 at q = (0, 1/9, 0), ×2, 14 cm⁻¹, 2.7 km/s, 15 ps, 1.4%; branch 3 at q = (0, 1/9, −1/9), ×2, 18 cm⁻¹, 3.1 km/s, 12 ps, 1.4%; branch 1 at q = (0, 0, 1/9), ×2, 7 cm⁻¹, 1.8 km/s, 29 ps, 1.2%. The modes nearest Γ also stand for the longer waves that the mesh misses, so their shares, and those of the lowest frequencies, depend on the mesh. The four-phonon rates are sampled at random, so the lifetime and share of a mode that is scattered mostly that way can be far off.", "It would be 28% higher without four-phonon scattering, the same with one isotope of each element, and the same by relaxation times, which treat every collision as resisting the flow. Tunnelling between modes gives 28% of it, or 0.18 W/(m K), which is left out of the shares of the heat above. Our own correction for the longest sound waves, which phono3py's mesh samples poorly, gives 9% of the conductivity. In grains of 100 nm, whose walls scatter every phonon, it is 0.57 W/(m K), or 89% as much. That includes 0.18 W/(m K) of tunnelling, which was calculated again with the walls' scattering added to the modes' widths. Of the heat in those grains, tunnelling aside, half is carried below 31 cm⁻¹ and nine tenths below 224, and the lowest three branches carry 60%. With tunnelling, the conductivity within such a grain is 0.87 W/(m K) along a, 0.34 along b and 0.58 along c. Tunnelling isn't calculated again for the mean values without four-phonon scattering and with one isotope of each element, but is held at 0.18 W/(m K).", "By the fitted force constants, the lowest optical mode at Γ is 46 cm⁻¹, moving the atoms mostly along c, with 97% of its kinetic energy on Cs; and the lowest mode of the waves that double the cell, at q = (0, 1/2, 0), is 13 cm⁻¹, moving the atoms mostly along c, with 36% of its kinetic energy on Sn, 34% on Cs and 29% on S (11% on S3). Under 40 cm⁻¹ the fit can be off by tens of cm⁻¹, and can hide a weak instability. A mode can be low because its atoms are heavy, so these shares needn't show which atom is held most loosely.", "At 600 K its phonons are strongly damped. Heat then also shifts their frequencies, which is left out, and can change the value by a third or more.", "A separate calculation of its harmonic spectrum, by frozen waves, found no imaginary mode at its own wavevectors."]}, "run_times": {"this_property": ["Drawing of randomly displaced supercells: 1 s on 4 vCPUs (AMD EPYC).", "r²SCAN+rVV10 single point, 132 runs: from 7 s (40 atoms, 6 k-points) to 19 s (50 atoms, 12 k-points) on 16 vCPUs, summing to 23 min.", "r²SCAN+rVV10 single point, 14 runs (30 atoms, 6 k-points): 17 to 21 s each on 4 vCPUs (AMD EPYC), summing to 4.5 min.", "r²SCAN DFPT permittivity and Born charges with their ground state (10 atoms, 48 k-points, further k-points of its own for the field's response): 22 s on 16 vCPUs (AMD EPYC).", "phono3py and FourPhonon, phonon Boltzmann transport with three-phonon scattering and randomly sampled four-phonon processes, after a fit of force constants to given forces (10 atoms, 891 three-phonon q-points): 8.9 min on 16 vCPUs (AMD EPYC).", "Together these used 9.0 vCPU-hours."]}}